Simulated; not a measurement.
{"formula": "AgZnPO4", "space_group": "P2_1", "property": "point defect", "of": {"defect": "F on O's site", "site": ["O", "2a", 0.3289, 0.4717, 0.163]}, "method": {"name": "HSE06 supercell at one k-point, with the atoms held where r²SCAN left them after a search in PBEsol, and corrected for its size", "program": "VASP 6.6.1, with our DFT code for the band gap and the permittivities, and pydefect 0.10.1 for the correction"}, "notes": ["Only the nearest neighbours are listed, so longer bonds may be left out.", "The remaining notes are on the crystal's structure and ground state.", "r²SCAN puts Cu's and Ag's filled d levels too high, so such a compound's gap is typically 0.8 to 1.5 eV too narrow, and can close."], "caution": "Some of these results are doubtful; see the notes after them.", "structure": {"cell": {"a": 5.009, "b": 8.322, "c": 8.889, "beta": 90.42}, "sites": [["Ag", "2a", 0.0392, 0, -0.0018], ["Ag", "2a", 0.459, 0.0055, 0.5073], ["Zn", "2a", 0.0555, 0.6927, 0.6689], ["Zn", "2a", 0.4785, 0.6879, 0.171], ["P", "2a", 0.0211, 0.3098, 0.6652], ["P", "2a", 0.4368, 0.2979, 0.1655], ["O", "2a", 0.1574, 0.7789, 0.474], ["O", "2a", 0.1641, 0.8195, 0.1967], ["O", "2a", 0.1734, 0.4703, 0.6519], ["O", "2a", 0.2301, 0.1745, 0.6821], ["O", "2a", 0.2565, 0.798, 0.8266], ["O", "2a", 0.3243, 0.2101, 0.3039], ["O", "2a", 0.3289, 0.4717, 0.163], ["O", "2a", 0.3403, 0.2139, 0.0199]], "relaxed_in": "r²SCAN", "starting_structure": "a calculated one from the Alexandria database"}, "values": {"host_band_gap_eV": 3.89, "stable_charges": [1, -1], "transition_levels": [{"charges": "+1/-1", "above_valence_band_eV": 3.36, "below_conduction_band_eV": 0.53}]}, "ground_state": {"method": "r²SCAN", "program": "our DFT code", "energy_above_hull_meV_per_atom": 9, "magnetic_order": "none"}, "notes_on_the_results": {"notes": ["Charges from +1 to −1 were calculated, in a supercell of 56 atoms whose images lie 9.7 Å apart. There, at one mean-value k-point, away from Γ, VASP relaxed 13 defect structures with PBEsol, and then, with r²SCAN, the best at each charge that the defect held. A relaxation stops, often at its first step in the second functional, once it is predicted to gain under 4 meV more in the first or 8 meV in the second, and that gain is counted. One that runs out of steps may have up to 50 meV left. The size correction (after Kumagai and Oba) uses a static permittivity of 8.0 to 8.6 by axis. Of three sites it is on the one that is lowest at a charge of +1, by 0.04 and 0.06 eV in PBEsol. Its other charges were started only there, and on another site its levels may differ. Of the eight sites that O has, only three were calculated.", "VASP then ran HSE06 on three of the defect's structures and on the perfect cell, with the atoms held. Those are the states that were stable in r²SCAN or might become so, and the hybrid hasn't tested any other charge. The valence-band top is the perfect cell's highest level, moved by r²SCAN's step from its k-point to the true top, and the gap of 3.9 eV is HSE06's by our DFT code.", "As the Fermi level rises through the gap, the defect's charge goes from +1 to −1. (+1/−1) lies 3.36 eV above the valence-band top and 0.53 eV below the conduction-band bottom. It takes more than one electron at once (negative U), and there the charge 0 lies 0.44 eV higher by a hydrogen-like estimate.", "Counting from the valence-band top, the study from r²SCAN's energies, in the same gap, has (+1/−1) at 3.15 eV.", "At a charge of +1, it has 1 P at 1.62 Å, where O had 1 P at 1.54 Å and 1 Zn at 1.95 Å (of which 1 Zn is now 2.28 Å away), and lies 0.3 Å off the site. At a charge of −1, it has 1 Zn at 1.94 Å and 1 Ag at 2.26 Å, where O had 1 P at 1.54 Å and 1 Zn at 1.95 Å (of which 1 P is now 2.88 Å away), and lies 1.8 Å off the site.", "At a charge of −1 at least one starting structure didn't settle, or rearranged the whole cell, and is left out.", "HSE06 often makes so wide a gap too narrow, by a few tenths of an eV or, in the widest, by over 2 eV, so levels may lie further from one edge or both than is given, and one just inside the true gap may be missed.", "The remaining notes are on the crystal's structure and ground state.", "The crystal lies 9 meV per atom above another structure of this formula, a measured one (COD 2228075) in space group P2_1/c."], "on_the_method": {"known_error": "Twenty donors' levels were 0.13 eV from measured ones on average, but the eight deeper than 0.1 eV were 0.3 off and the worst 1.2."}}, "run_times": {"this_property": ["Our DFT code, r²SCAN single point (28 atoms, 24 k-points): 37 s on 4 vCPUs (Intel Xeon).", "Our DFT code, HSE06 single point with band energies (28 atoms, 45 k-points, bands at 4 k-points): 10 min on 16 vCPUs (Intel Xeon).", "Our DFT code, r²SCAN single point with band energies (28 atoms, 54 k-points, bands at 4 k-points): 16 s on 16 vCPUs (Intel Xeon).", "Our DFT code, r²SCAN DFPT Γ-point phonons, permittivity and Born charges with their ground state (28 atoms, 54 k-points, further k-points of its own for the field's response): 5.4 min on 16 vCPUs (Intel Xeon).", "pydefect, finite-size charge corrections, 14 runs: 2 to 3 s each on 4 vCPUs, summing to 33 s.", "Its runs, timed or not, include those on the perfect crystal, and the semilocal search for the defect's structures."]}}